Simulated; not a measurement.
{"formula": "Hg", "space_group": "P6/mmm", "property": "optical response and colour of a metal", "method": {"name": "r²SCAN", "program": "dft", "known_error": "In our tests on 21 metals, its reflectance near 633 nm missed the measured one by 4 percentage points in the median, but by 19 to 28 in copper, TiN and AuAl₂, and in an earlier test by 38 in VN."}, "notes": ["The spectrum is that of independent particles, without local fields or spin–orbit coupling. The free electrons' damping isn't calculated, but taken as 0.1 eV. The transitions between bands are smeared by 0.1 eV, and their lifetimes, which would smooth peaks and dips, are left out.", "A reflectance is a flat surface's at normal incidence, and the colour is that of its mirror reflection in daylight. They and ε are means over polarisations. The film is free-standing and has that mean ε, and the sunlight is AM1.5G. The sphere is far smaller than the wavelength, and a value for a range is a mean over photon energy.", "The lowest plasmon is taken as the first energy at which ε₁ rises through zero with an ε₂ under 2, or under 5 if that zero is sharp. The strongest peak of energy loss can lie far higher."], "values": {"unscreened_plasma_energy_of_free_electrons_eV": 4.36, "least_unscreened_plasma_energy_over_polarisations_eV": 3.56, "polarisation_of_plasmon_and_onset": "across c", "lowest_plasmon_eV": 7.53, "interband_onset_eV": 0.78, "reflectance_percent": {"450 nm": 63, "550 nm": 56, "633 nm": 54, "650 nm": 53}, "permittivity_at_633_nm": {"ε1": 9.5, "ε2": 25}, "interband_ε2": {"0.5 eV": 0.47, "0.75 eV": 0.4, "1 eV": 10, "1.25 eV": 28, "1.5 eV": 23, "2 eV": 26, "3 eV": 19, "5 eV": 2.3}, "colour_CIELAB": {"L*": 80, "a*": 0, "b*": -6, "C*": 6}, "sunlight_absorbed_by_an_opaque_piece_percent": 44, "daylight_through_a_10_nm_film_percent": 16, "width_of_hyperbolic_range_eV": 0.16, "absorption_of_a_small_sphere_in_water_um2_per_um3": {"400 to 700 nm": 9.3, "700 to 1350 nm": 4.9}, "mean_interband_ε2_from_800_to_2500_nm": 13}, "structure": {"cell": {"a": 5.439, "c": 3.169}, "sites": [["Hg", "1a", 0, 0, 0], ["Hg", "2d", "1/3", "2/3", 0.5]], "relaxed_in": "r²SCAN", "starting_structure": "a calculated one from the Materials Project"}, "ground_state": {"method": "r²SCAN", "program": "dft", "energy_above_hull_meV_per_atom": 0, "magnetic_order": "none"}, "notes_on_the_results": {"notes": ["The free electrons' plasma energy is 4.36 eV (4.7 across c and 3.6 along c). The plasmon is given for light polarised across c, where the crystal conducts best. That polarisation's ε₁ first rises through zero at 0.87 eV, but with an ε₂ of 7.5 that is too damped to count as a plasmon. The lowest zero that is sharp, or has little loss, is the plasmon at 7.53 eV. By axis, the lowest plasmons are: 7.53 eV (a zero at 0.87 eV is too damped) across c and 7.39 eV (a zero at 0.61 eV is too damped) along c.", "Up to 8 eV, the mean ε₂ of the transitions between bands has local peaks of 26 at 1.3 eV and 27 at 2.3 eV. For light polarised across c, the ε₂ of the transitions between bands first reaches 1 at 0.78 eV. A clear window, in which it stays under 1 just above the plasmon, is looked for only where the plasmon lies under 5 eV.", "At 633 nm, by axis, ε is 14 + 21i across c and 0.89 + 33i along c. Depending on the polarisation, it reflects 50% across c and 61% along c, a contrast of 11 points.", "Between 0.5 and 5 eV, a small sphere of it in water absorbs with its most prominent peak at 0.83 eV, where its cross-section for each volume is 9.7 μm² per μm³ and ε is −3.9 + 6.2i for the polarisation that absorbs most. By 5 eV that cross-section has risen further, to 237. The sphere's plasmon needs ε₁ near −3.5 and a small ε₂.", "From 0.65 eV to 0.81 eV the crystal is hyperbolic: ε₁ is negative for one polarisation and positive for another, and in both larger in size than ε₂. The loss matters least at 0.71 eV, where ε is −19 + 6.3i across c and 12 + 3.7i along c. Its lower end is set by the positive ε₁, and just beyond it ε is 4.0 + 5.2i along c. Its upper end is set by the negative ε₁, and just beyond it ε is −5.0 + 6.0i across c."]}, "run_times": {"this_property": ["r²SCAN single point with independent-particle optics (3 atoms, 896 k-points, 23 empty bands): 3.7 min on 4 vCPUs (AMD EPYC)."]}}